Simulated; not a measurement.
{"subject": "A step of wet etching: the Si–O bond of Si(OH)₃–OSiH₃, attacked in water by NH₂OH, by its O, with 3 further water molecules", "context": "The cluster is a free molecule that stands for one site of SiO₂, with no lattice to hold it. The etchant is met in hydroxylamine strippers. Clusters and etchants are crossed systematically, so this needn't be a workable etch, and one step's rate isn't a film's etch rate.", "cluster_smiles": "O[Si:1](O)(O)[O:2][SiH3]", "etchant_smiles": "[OH:3]N", "numbered_atoms": "1 is the centre, 2 leaves it, and 3 or an atom like it attacks. Protons on N, O, S and halogens are free to move, so the names are of the starting forms.", "total_charge": 0, "method": {"search": "A learned potential (OrbMol-v2), with a correction for the solvent that we fitted to DFT, searched at random for the complexes, intermediates and saddles, with protons passing directly or by way of the other molecules. It kept only paths on which the named etchant breaks the named bond, though a water may bind the centre too, and which leave the cluster's other bonds whole. So an attack by another of the molecules, on another bond or on a capping group may be faster. Most of that search ran on a quicker network that we taught to copy the potential, which then refined the lowest. All structures are closed shells, so no path by way of radicals, or of the solid's own electrons and holes, was searched.", "structures_and_vibrations": "B3LYP-D4 in PySCF, in a C-PCM continuum of water with SMD's radii (but at least 2 Å for metals), then converged the lowest candidates, followed each saddle downhill to both its ends by relaxations in short steps, and gave the vibrations, by differences of its forces. Its basis is def2-SVP on H to F, and def2-TZVP on heavier atoms without the main groups' f functions, with diffuse functions on N, chalcogens and halogens. Every structure, vibration and energy here is from DFT or beyond. ", "energies": "Final energies are single points by PySCF, in the def2-TZVPD basis with density fitting, in SMD's continuum of water at 25 °C, with SMD18's radii for Br and I and at least 2 Å for each metal. Elements past Kr have def2's scalar-relativistic core potentials, and there is no other relativity, no spin–orbit coupling and no counterpoise correction. The second continuum is C-PCM, with 1.2 times the van der Waals radii (1.32 Å for H, and at least 2.4 Å for metals) and no surface tensions. The values in a vacuum are on the same structures. There most ions with two or more negative charges don't bind their last electrons, which only the basis holds in. CCSD(T) is a composite estimate of its basis limit in a vacuum, with ωB97M-V's solvation energy added: Hartree–Fock in quadruple zeta, MP2's correlation extrapolated from triple and quadruple zeta (both by PySCF), and Psi4's DLPNO-CCSD(T) less its local MP2 in triple zeta, with its normal cut-offs, but for a tight one on pairs and looser ones on triples. The bases are jun-cc-pV(n+d)Z for H, B to F and Al to Cl, cc-pwCVnZ for the d block, and aug-cc-pwCVnZ less its highest diffuse shell for the heavier p block, with core potentials from Cu on. The d block's outer cores and the heavier p block's d shells are correlated, and other cores are frozen. On 14 small reactions of ours, the local approximation was 0.014 eV (0.6% of their mean size) from canonical CCSD(T) on average, and at most 0.04 eV (3%), and bound every complex a little too weakly.", "charges_and_bond_orders": "Charges, Wiberg's bond orders (both in intrinsic atomic orbitals) and frontier levels are ωB97M-V's in SMD. Atoms are numbered by their lines in that point's own structure, and angles are in degrees.", "free_energies": "A free energy adds to each method's energy the zero-point and thermal terms of a rigid rotor and harmonic oscillator, with Grimme's free-rotor entropy for soft modes, at 1 mol/L. Each state is the lowest arrangement that was found for it, with no symmetry number or entropy of conformers, so values are for one bond. Changes of conformer and of hydrogen bonds, the moves of protons away from an intermediate's centre or within the reactants' and products' complexes, and a metal's uptake of water are all taken to be fast.", "barriers_and_rates": "The barrier is the largest rise in free energy along the path, from the separate reactants, their complex, or any intermediate that is reached before that rise's top. B3LYP-D4, with estimated thermal terms, judges which minima off the path are so reached. But where such a minimum seemed deep enough to raise the barrier, and its way in lay within about 30 kJ/mol of that top, ωB97M-V at 25 °C settles it for all methods. Every method's barrier is along the path that is lowest by ωB97M-V, which needn't be its own lowest. Rates are Eyring's, with no tunnelling or recrossing. The continuum is that of pure water at 25 °C at every temperature, which is a rough stand-in for a hot or concentrated bath, and its own entropy is counted in the energy. Bringing molecules together costs a gas's entropy here, so a barrier from the separate reactants probably grows too fast with temperature, by roughly 15 kJ/mol in 100 K, and these rates give no reliable activation energy."}, "known_errors": "These calculations missed their check against measurements, in every method. On 31 measured rates of molecules in water, ωB97M-V's barriers are 13 kJ/mol (17%) off on average, which is over a hundredfold in rate. It orders 49 of 53 clearly different pairs of molecules' rates rightly, but its differences are about as far off as the measured ones are large. Against 19 etch rates of Si, Ge and their compounds, each taken as one site's barrier, it's 27 kJ/mol (30%) off, and orders only 16 of 21 clear pairs rightly, so it doesn't predict selectivities. Its 22 activation energies are 30 kJ/mol (51%) too low on average. No molecule tested an oxidation, fluoride's attack on Si, or any bond of Si or Ge but Si–O, and nothing tested HfO₂, ZrO₂, a low-k film or any III–V compound but AlN. For Si–O bonds, ωB97M-V's barriers are 13 kJ/mol (19%) too high on average for four methylsiloxanes with H₃O⁺ and OH⁻, but 30 (30%) too low against six etch rates of silica. In our own tests, three new searches in place of the one, with an earlier and less thorough way of following them up, moved 102 barriers by 4 kJ/mol (6%) on average, 13 of them by over 10, and by at most 26. Converging and vibrating the structures again in a triple-zeta basis on every atom moved 21 smaller cases' barriers by 1.2 kJ/mol (1.4%) on average, and by at most 4. The forces leave out the grid's response. Adding it, on a finer grid, moved 34 structures' free energies by 0.3 kJ/mol on average (0.4% of a typical barrier), and by at most 3.", "separate_reactants": {"about": "The zero of every level is the cluster alone at 1 mol/L, and the etchant together with its waters at 1 mol/L, each in the continuum.", "cluster": {"centre": "Si2", "centre's_charge": 1.97, "centre's_neighbours": [{"atoms": "Si2–O5", "group": "O(Si), which leaves", "length_ang": 1.618, "bond_order": 0.72, "charge": -1.03, "hydrogen_bonds_accepted": 0}, {"atoms": "Si2–O1", "group": "OH", "length_ang": 1.633, "bond_order": 0.75, "charge": -0.91, "hydrogen_bonds_accepted": 0, "angle_from_the_leaving_atom": 112}, {"atoms": "Si2–O3", "group": "OH", "length_ang": 1.638, "bond_order": 0.75, "charge": -0.92, "hydrogen_bonds_accepted": 0, "angle_from_the_leaving_atom": 105}, {"atoms": "Si2–O4", "group": "OH", "length_ang": 1.633, "bond_order": 0.75, "charge": -0.91, "hydrogen_bonds_accepted": 0, "angle_from_the_leaving_atom": 112}], "highest_filled_eV": -11.136, "lowest_empty_eV": 0.59}, "etchant_with_its_waters": {"molecules": "H₃NO + 3 H₂O", "highest_filled_eV": -10.059}}, "mechanism": "associative: the centre takes a new group, and the bond breaks afterwards", "lowest_path_found": [{"point": "the reactants' complex", "molecules": "Si₂H₆O₄ + H₃NO + 3 H₂O", "free_energy_at_25_C_kJ_per_mol": {"ωB97M-V": 13.7, "PBE0-D3(BJ)": 9.0, "r²SCAN-D4": 7.1, "LC-ωPBE-D3(BJ)": 15.8, "ωB97M-V in C-PCM": 14.3}, "energy_without_thermal_terms_by_ωB97M-V_kJ_per_mol": -51.5, "centre": "Si2", "centre's_charge": 1.93, "centre's_neighbours": [{"atoms": "Si2–O5", "group": "O(Si), which leaves", "length_ang": 1.629, "bond_order": 0.71, "charge": -1.02, "hydrogen_bonds_accepted": 0}, {"atoms": "Si2–O1", "group": "OH", "length_ang": 1.627, "bond_order": 0.78, "charge": -0.94, "hydrogen_bonds_accepted": 0, "angle_from_the_leaving_atom": 106}, {"atoms": "Si2–O3", "group": "OH", "length_ang": 1.639, "bond_order": 0.74, "charge": -0.93, "hydrogen_bonds_accepted": 1, "angle_from_the_leaving_atom": 112}, {"atoms": "Si2–O4", "group": "OH", "length_ang": 1.639, "bond_order": 0.75, "charge": -0.94, "hydrogen_bonds_accepted": 0, "angle_from_the_leaving_atom": 107}]}, {"point": "saddle 1", "what": "Between the two ends of its descents, Si2–O7 forms.", "unstable_mode_per_cm": "126i", "that_mode_mostly_changes": ["Si2–O7"], "free_energy_at_25_C_kJ_per_mol": {"ωB97M-V": 46.0, "PBE0-D3(BJ)": 47.6, "r²SCAN-D4": 40.9, "LC-ωPBE-D3(BJ)": 50.0, "ωB97M-V in C-PCM": 48.2}, "energy_without_thermal_terms_by_ωB97M-V_kJ_per_mol": -19.9, "centre": "Si2", "centre's_charge": 1.89, "centre's_neighbours": [{"atoms": "Si2–O5", "group": "O(Si), which leaves", "length_ang": 1.666, "bond_order": 0.65, "charge": -1.03, "hydrogen_bonds_accepted": 0}, {"atoms": "Si2–O1", "group": "OH", "length_ang": 1.638, "bond_order": 0.76, "charge": -0.93, "hydrogen_bonds_accepted": 0, "angle_from_the_leaving_atom": 100}, {"atoms": "Si2–O3", "group": "OH", "length_ang": 1.651, "bond_order": 0.72, "charge": -0.91, "hydrogen_bonds_accepted": 0, "angle_from_the_leaving_atom": 99}, {"atoms": "Si2–O4", "group": "OH", "length_ang": 1.66, "bond_order": 0.7, "charge": -0.91, "hydrogen_bonds_accepted": 0, "angle_from_the_leaving_atom": 102}, {"atoms": "Si2–O7", "group": "O(N)", "length_ang": 2.383, "bond_order": 0.19, "charge": -0.66, "hydrogen_bonds_accepted": 1, "angle_from_the_leaving_atom": 175}]}, {"point": "intermediate 1", "what": "an adduct", "molecules": "Si₂H₉NO₅ + 3 H₂O", "free_energy_at_25_C_kJ_per_mol": {"ωB97M-V": 34.0, "PBE0-D3(BJ)": 35.7, "r²SCAN-D4": 28.2, "LC-ωPBE-D3(BJ)": 35.4, "ωB97M-V in C-PCM": 40.2}, "energy_without_thermal_terms_by_ωB97M-V_kJ_per_mol": -41.8, "centre": "Si2", "centre's_charge": 1.86, "centre's_neighbours": [{"atoms": "Si2–O5", "group": "O(Si), which leaves", "length_ang": 1.723, "bond_order": 0.59, "charge": -1.04, "hydrogen_bonds_accepted": 0}, {"atoms": "Si2–O1", "group": "OH", "length_ang": 1.671, "bond_order": 0.7, "charge": -0.91, "hydrogen_bonds_accepted": 0, "angle_from_the_leaving_atom": 93}, {"atoms": "Si2–O3", "group": "OH", "length_ang": 1.681, "bond_order": 0.69, "charge": -0.92, "hydrogen_bonds_accepted": 0, "angle_from_the_leaving_atom": 94}, {"atoms": "Si2–O4", "group": "OH", "length_ang": 1.687, "bond_order": 0.66, "charge": -0.89, "hydrogen_bonds_accepted": 1, "angle_from_the_leaving_atom": 94}, {"atoms": "Si2–O7", "group": "O(N)", "length_ang": 1.881, "bond_order": 0.43, "charge": -0.6, "hydrogen_bonds_accepted": 1, "angle_from_the_leaving_atom": 178}]}, {"point": "saddle 2", "what": "Between the two ends of its descents, H20 moves from O9 to O5.", "unstable_mode_per_cm": "387i", "that_mode_mostly_changes": ["O9–H20", "O5–H20"], "free_energy_at_25_C_kJ_per_mol": {"ωB97M-V": 86.1, "PBE0-D3(BJ)": 82.9, "r²SCAN-D4": 74.6, "LC-ωPBE-D3(BJ)": 86.1, "ωB97M-V in C-PCM": 88.2}, "energy_without_thermal_terms_by_ωB97M-V_kJ_per_mol": 19.1, "note": "By ωB97M-V, with the thermal terms, it lies under a neighbouring minimum, and so is no barrier from that side.", "centre": "Si2", "centre's_charge": 1.87, "centre's_neighbours": [{"atoms": "Si2–O5", "group": "OH(Si), which leaves", "length_ang": 1.858, "bond_order": 0.42, "charge": -0.89, "hydrogen_bonds_accepted": 0}, {"atoms": "Si2–O1", "group": "OH", "length_ang": 1.671, "bond_order": 0.7, "charge": -0.9, "hydrogen_bonds_accepted": 1, "angle_from_the_leaving_atom": 89}, {"atoms": "Si2–O3", "group": "OH", "length_ang": 1.686, "bond_order": 0.67, "charge": -0.88, "hydrogen_bonds_accepted": 1, "angle_from_the_leaving_atom": 88}, {"atoms": "Si2–O4", "group": "OH", "length_ang": 1.671, "bond_order": 0.69, "charge": -0.9, "hydrogen_bonds_accepted": 0, "angle_from_the_leaving_atom": 85}, {"atoms": "Si2–O7", "group": "O(N)", "length_ang": 1.78, "bond_order": 0.56, "charge": -0.69, "hydrogen_bonds_accepted": 0, "angle_from_the_leaving_atom": 176}], "other_changing_bonds": [{"atoms": "O5–H20", "length_ang": 1.155, "bond_order": 0.47}, {"atoms": "O9–H20", "length_ang": 1.27, "bond_order": 0.36}]}, {"point": "intermediate 2", "what": "an adduct", "molecules": "Si₂H₉NO₅ + 3 H₂O", "free_energy_at_25_C_kJ_per_mol": {"ωB97M-V": 86.7, "PBE0-D3(BJ)": 86.4, "r²SCAN-D4": 79.9, "LC-ωPBE-D3(BJ)": 88.5, "ωB97M-V in C-PCM": 87.4}, "energy_without_thermal_terms_by_ωB97M-V_kJ_per_mol": 16.1, "centre": "Si2", "centre's_charge": 1.87, "centre's_neighbours": [{"atoms": "Si2–O5", "group": "OH(Si), which leaves", "length_ang": 1.9, "bond_order": 0.39, "charge": -0.85, "hydrogen_bonds_accepted": 0}, {"atoms": "Si2–O1", "group": "OH", "length_ang": 1.667, "bond_order": 0.71, "charge": -0.9, "hydrogen_bonds_accepted": 1, "angle_from_the_leaving_atom": 88}, {"atoms": "Si2–O3", "group": "OH", "length_ang": 1.68, "bond_order": 0.68, "charge": -0.88, "hydrogen_bonds_accepted": 1, "angle_from_the_leaving_atom": 87}, {"atoms": "Si2–O4", "group": "OH", "length_ang": 1.667, "bond_order": 0.7, "charge": -0.9, "hydrogen_bonds_accepted": 0, "angle_from_the_leaving_atom": 83}, {"atoms": "Si2–O7", "group": "O(N)", "length_ang": 1.764, "bond_order": 0.57, "charge": -0.69, "hydrogen_bonds_accepted": 0, "angle_from_the_leaving_atom": 175}]}, {"point": "saddle 3", "what": "Between the two ends of its descents, Si2–O5 breaks.", "unstable_mode_per_cm": "122i", "that_mode_mostly_changes": ["Si2–O5"], "free_energy_at_25_C_kJ_per_mol": {"ωB97M-V": 80.2, "PBE0-D3(BJ)": 85.8, "r²SCAN-D4": 77.3, "LC-ωPBE-D3(BJ)": 86.3, "ωB97M-V in C-PCM": 84.9}, "energy_without_thermal_terms_by_ωB97M-V_kJ_per_mol": 14.7, "note": "By ωB97M-V, with the thermal terms, it lies under a neighbouring minimum, and so is no barrier from that side.", "centre": "Si2", "centre's_charge": 1.9, "centre's_neighbours": [{"atoms": "Si2–O5", "group": "OH(Si), which leaves", "length_ang": 2.223, "bond_order": 0.22, "charge": -0.87, "hydrogen_bonds_accepted": 0}, {"atoms": "Si2–O1", "group": "OH", "length_ang": 1.664, "bond_order": 0.7, "charge": -0.88, "hydrogen_bonds_accepted": 1, "angle_from_the_leaving_atom": 81}, {"atoms": "Si2–O3", "group": "OH", "length_ang": 1.644, "bond_order": 0.75, "charge": -0.9, "hydrogen_bonds_accepted": 0, "angle_from_the_leaving_atom": 83}, {"atoms": "Si2–O4", "group": "OH", "length_ang": 1.648, "bond_order": 0.72, "charge": -0.9, "hydrogen_bonds_accepted": 0, "angle_from_the_leaving_atom": 79}, {"atoms": "Si2–O7", "group": "O(N)", "length_ang": 1.701, "bond_order": 0.62, "charge": -0.67, "hydrogen_bonds_accepted": 0, "angle_from_the_leaving_atom": 176}]}, {"point": "the products' complex", "molecules": "SiH₅NO₄ + SiH₄O + 3 H₂O", "free_energy_at_25_C_kJ_per_mol": {"ωB97M-V": 42.2, "PBE0-D3(BJ)": 36.8, "r²SCAN-D4": 32.3, "LC-ωPBE-D3(BJ)": 44.7, "ωB97M-V in C-PCM": 43.5}, "energy_without_thermal_terms_by_ωB97M-V_kJ_per_mol": -16.7, "centre": "Si2", "centre's_charge": 1.94, "centre's_neighbours": [{"atoms": "Si2–O5", "group": "OH(Si), which leaves", "length_ang": 3.45, "bond_order": 0, "charge": -0.89, "hydrogen_bonds_accepted": 2}, {"atoms": "Si2–O1", "group": "OH", "length_ang": 1.61, "bond_order": 0.81, "charge": -0.94, "hydrogen_bonds_accepted": 0}, {"atoms": "Si2–O3", "group": "OH", "length_ang": 1.633, "bond_order": 0.76, "charge": -0.92, "hydrogen_bonds_accepted": 0}, {"atoms": "Si2–O4", "group": "OH", "length_ang": 1.635, "bond_order": 0.74, "charge": -0.92, "hydrogen_bonds_accepted": 1}, {"atoms": "Si2–O7", "group": "O(N)", "length_ang": 1.674, "bond_order": 0.65, "charge": -0.66, "hydrogen_bonds_accepted": 0}]}], "barrier": {"at_25_C_kJ_per_mol": {"ωB97M-V": 86.7, "PBE0-D3(BJ)": 86.4, "r²SCAN-D4": 79.9, "LC-ωPBE-D3(BJ)": 88.5, "ωB97M-V in C-PCM": 88.2}, "range_over_the_methods_kJ_per_mol": 8.6, "that_range_as_percent_of_ωB97M-V's_barrier": 10, "by_ωB97M-V_it_runs": "from the separate reactants to intermediate 2", "its_parts_by_ωB97M-V_kJ_per_mol": {"energy_in_a_vacuum": -10.7, "the_continuum": 26.8, "zero_point_energy": 12.2, "thermal_enthalpy": -4.1, "minus_T_times_entropy": 62.6}, "the_same_rise_by_the_structures'_B3LYP-D4_kJ_per_mol": 94.3}, "rates": [{"celsius": 25, "barrier_by_ωB97M-V_kJ_per_mol": 86.7, "log10_of_the_rate_per_second_with_1_mol_per_L_of_etchant": {"ωB97M-V": -2.4, "PBE0-D3(BJ)": -2.4, "r²SCAN-D4": -1.2, "LC-ωPBE-D3(BJ)": -2.7, "ωB97M-V in C-PCM": -2.7}, "log10_of_the_dilute_rate_constant_from_the_separate_reactants_by_ωB97M-V_L_per_mol_s": -2.4}, {"celsius": 80, "barrier_by_ωB97M-V_kJ_per_mol": 98.4, "log10_of_the_rate_per_second_with_1_mol_per_L_of_etchant": {"ωB97M-V": -1.7, "PBE0-D3(BJ)": -1.6, "r²SCAN-D4": -0.6, "LC-ωPBE-D3(BJ)": -1.9, "ωB97M-V in C-PCM": -2.0}}], "another_path": {"mechanism": "associative: the centre takes a new group, and the bond breaks afterwards", "points": ["the reactants' complex", "saddle 1", "intermediate 1", {"point": "saddle 4", "what": "Between the two ends of its descents, Si2–O5 breaks.", "unstable_mode_per_cm": "195i", "that_mode_mostly_changes": ["Si2–O5"], "free_energy_at_25_C_kJ_per_mol": {"ωB97M-V": 89.2, "PBE0-D3(BJ)": 84.7, "r²SCAN-D4": 78.9, "LC-ωPBE-D3(BJ)": 90.4, "ωB97M-V in C-PCM": 91.3}, "energy_without_thermal_terms_by_ωB97M-V_kJ_per_mol": 20.5, "centre": "Si2", "centre's_charge": 1.89, "centre's_neighbours": [{"atoms": "Si2–O5", "group": "O(Si), which leaves", "length_ang": 2.306, "bond_order": 0.23, "charge": -1.06, "hydrogen_bonds_accepted": 1}, {"atoms": "Si2–O1", "group": "OH", "length_ang": 1.648, "bond_order": 0.72, "charge": -0.95, "hydrogen_bonds_accepted": 0, "angle_from_the_leaving_atom": 177}, {"atoms": "Si2–O3", "group": "OH", "length_ang": 1.642, "bond_order": 0.76, "charge": -0.9, "hydrogen_bonds_accepted": 0, "angle_from_the_leaving_atom": 81}, {"atoms": "Si2–O4", "group": "OH", "length_ang": 1.66, "bond_order": 0.7, "charge": -0.88, "hydrogen_bonds_accepted": 1, "angle_from_the_leaving_atom": 81}, {"atoms": "Si2–O7", "group": "O(N)", "length_ang": 1.707, "bond_order": 0.63, "charge": -0.62, "hydrogen_bonds_accepted": 0, "angle_from_the_leaving_atom": 82}]}, "the products' complex"], "barrier_at_25_C_kJ_per_mol": {"ωB97M-V": 89.2, "PBE0-D3(BJ)": 84.7, "r²SCAN-D4": 78.9, "LC-ωPBE-D3(BJ)": 90.4, "ωB97M-V in C-PCM": 91.3}}, "net_reaction": {"about": "That bond's reaction with the neutral reagent, between separate molecules in the continuum with no explicit water, each at 1 mol/L but for water, which is pure. Against eight measured equilibria, ωB97M-V's net reactions are 28 kJ/mol (109%) too favourable for the four in which HF replaces a borate's OH, and 6 (47%) off on average for the rest.", "smiles": "NO + O[Si](O)(O)O[SiH3] >> NO[Si](O)(O)O + O[SiH3]", "free_energy_at_25_C_kJ_per_mol": {"ωB97M-V": 18.7, "PBE0-D3(BJ)": 20.6, "r²SCAN-D4": 17.8, "LC-ωPBE-D3(BJ)": 22.3, "CCSD(T)": 19.9, "ωB97M-V in C-PCM": 22.3}, "energy_without_thermal_terms_by_ωB97M-V_kJ_per_mol": 20.7}, "other_saddles_or_held_points": {"about": "These are the structures' own B3LYP-D4 energies, with no thermal terms, above the reactants' complex. None is on the paths above.", "list": [{"between": ["the reactants' complex", "an adduct"], "is_a_saddle": true, "energy_kJ_per_mol": 102.0, "changing_bonds_ang": ["O–H 1.49", "Si–O 2.18", "O–H 1.06", "O–H 1.04", "O–H 1.45"]}, {"between": ["intermediate 1", "an adduct"], "is_a_saddle": true, "energy_kJ_per_mol": 102.4, "changing_bonds_ang": ["O–H 1.39", "O–H 1.11", "O–H 1.08", "O–H 1.34"]}, {"between": ["an adduct", "an adduct"], "is_a_saddle": true, "energy_kJ_per_mol": 108.3, "changing_bonds_ang": ["O–H 1.17", "O–H 1.25"]}, {"between": ["intermediate 2", "an adduct"], "is_a_saddle": true, "energy_kJ_per_mol": 110.3, "changing_bonds_ang": ["O–H 1.31", "N–H 1.20"]}, {"between": ["the products' complex", "an adduct"], "is_a_saddle": true, "energy_kJ_per_mol": 111.4, "changing_bonds_ang": ["Si–O 1.89", "O–H 1.24", "O–H 1.19"]}]}, "starts_in_the_search": 9718, "series": ["Si–OSiH₃, with OH or F on the centre, in which what changes is the number of F groups on the centre", "Si–OSiH₃, with OH or OSiH₃ on the centre, in which what changes is the number of OSiH₃ groups on the centre", "Si(OH)₂–OSiH₃, with OH or O⁻ on the centre, in which what changes is the number of O⁻ groups on the centre", "Si(OH)₃ bound to another Si through O, in which what changes is the group that leaves", "Si–OSiH₃, with OH or CH₃ on the centre, in which what changes is the number of CH₃ groups on the centre", "Si–OSiH₃, with OH or H on the centre, in which what changes is the number of H groups on the centre", "Si–OSiH₃, with OH or NH₂ on the centre, in which what changes is the number of NH₂ groups on the centre", "Si(OH)₃ bound to SiH₃ through a bridge, in which what changes is the bridge", "Si(OH)₃–OSiH₃ with each etchant"], "structures_ang": {"the separate cluster": ["O -1.291 1.929 0.038", "Si -0.788 0.436 0.470", "O 0.247 0.451 1.739", "O -2.203 -0.311 0.795", "O 0.019 -0.307 -0.720", "Si 1.414 -0.958 -1.309", "H -0.630 2.605 -0.171", "H -0.037 0.858 2.571", "H -2.192 -1.245 1.052", "H 2.207 0.100 -1.977", "H 2.203 -1.549 -0.201", "H 1.050 -2.008 -2.287"], "the reactants' complex": ["O -1.534 2.027 -0.656", "Si -1.239 0.469 -0.291", "O -0.184 0.409 0.962", "O -0.645 -0.405 -1.545", "O -2.687 -0.172 0.087", "Si -3.540 -1.574 0.229", "O 1.718 -2.553 0.575", "N 0.751 -2.050 1.493", "O 0.643 3.591 -1.022", "O 2.160 1.681 0.266", "O 2.073 -0.573 -1.299", "H -0.761 2.634 -0.806", "H 0.185 -0.517 1.190", "H 0.338 -0.485 -1.595", "H -2.740 -2.583 0.967", "H -3.875 -2.102 -1.116", "H -4.784 -1.277 0.973", "H 1.371 1.287 0.710", "H 1.176 -2.123 2.422", "H 1.852 -1.835 -0.090", "H 1.309 3.043 -0.544", "H -0.027 -2.718 1.482", "H 0.585 4.417 -0.518", "H 2.812 1.844 0.964", "H 2.722 -0.696 -2.008", "H 2.320 0.259 -0.829"], "saddle 1": ["O 1.155 -0.490 -0.718", "Si 1.284 0.050 0.823", "O 0.524 -0.789 2.025", "O 1.350 1.700 0.993", "O 2.855 -0.403 1.145", "Si 3.744 -1.179 2.279", "O -1.000 0.674 0.559", "N -1.162 1.873 -0.118", "O -2.684 -1.257 -2.772", "O -2.663 -1.269 -0.070", "O -0.670 0.542 -2.526", "H 0.439 -0.153 -1.303", "H -0.422 -0.597 2.108", "H 2.245 2.067 1.039", "H 3.536 -0.586 3.625", "H 5.175 -1.046 1.911", "H 3.394 -2.621 2.338", "H -0.274 0.799 -3.372", "H -2.057 2.326 0.117", "H -0.388 2.509 0.140", "H -2.785 -1.295 -1.783", "H -3.514 -0.878 -3.099", "H -3.496 -1.093 0.392", "H -2.062 -0.495 0.157", "H -1.402 -0.094 -2.741", "H -1.120 1.705 -1.147"], "intermediate 1": ["O -1.549 1.087 0.822", "Si -0.193 1.138 -0.153", "O -0.223 1.709 -1.733", "O 1.199 0.302 0.305", "O 0.339 2.635 0.516", "Si -0.175 3.677 1.659", "O -0.834 -0.479 -0.869", "N -0.208 -0.948 -2.022", "O 1.241 -2.252 1.318", "O -1.484 -2.617 0.755", "O 1.830 -2.708 -1.314", "H -2.162 0.353 0.670", "H 0.149 2.597 -1.827", "H 1.845 0.878 0.740", "H -1.510 4.250 1.338", "H 0.800 4.796 1.736", "H -0.256 3.043 3.002", "H 1.237 -1.301 1.052", "H -0.893 -1.479 -2.578", "H 0.109 -0.140 -2.586", "H 0.290 -2.494 1.287", "H 0.604 -1.587 -1.793", "H -2.124 -2.322 1.421", "H -1.343 -1.835 0.171", "H 1.622 -3.616 -1.584", "H 1.686 -2.687 -0.333"], "saddle 2": ["O 0.983 0.465 -1.134", "Si -0.432 -0.410 -0.978", "O -0.476 -1.620 0.195", "O -1.869 -0.022 -1.738", "O -0.978 0.790 0.330", "Si -2.423 1.642 0.379", "O -0.011 -1.530 -2.296", "N 1.367 -1.583 -2.674", "O 0.477 1.077 2.248", "O 0.455 -1.542 2.759", "O 2.629 1.522 0.743", "H 1.557 -0.054 -1.759", "H -0.249 -2.487 -0.174", "H -1.980 -0.428 -2.609", "H -2.533 2.588 -0.750", "H -2.352 2.408 1.647", "H -3.588 0.734 0.429", "H 2.067 1.192 -0.005", "H 1.372 -1.610 -3.697", "H -0.283 0.935 1.240", "H 1.361 1.298 1.841", "H 0.551 0.147 2.601", "H 0.068 -1.645 1.853", "H 1.724 -2.493 -2.365", "H 2.803 2.454 0.544", "H -0.240 -1.828 3.370"], "intermediate 2": ["O 0.488 0.393 -1.360", "Si -0.613 -0.687 -0.727", "O -0.120 -1.594 0.599", "O -2.238 -0.695 -1.095", "O -1.120 0.669 0.503", "Si -2.663 1.330 0.692", "O -0.276 -1.940 -1.922", "N 0.966 -1.829 -2.625", "O 0.657 1.639 1.966", "O 1.339 -0.848 2.806", "O 2.096 2.286 -0.238", "H 1.017 -0.118 -2.028", "H 0.199 -2.472 0.340", "H -2.481 -1.245 -1.853", "H -3.121 1.965 -0.559", "H -2.476 2.368 1.733", "H -3.619 0.315 1.175", "H 3.008 1.961 -0.290", "H 0.749 -2.055 -3.600", "H -0.363 1.081 1.123", "H 1.317 1.943 1.292", "H 1.043 0.822 2.372", "H 0.842 -1.176 2.017", "H 1.565 -2.588 -2.286", "H 1.549 1.598 -0.694", "H 2.257 -1.121 2.658"], "saddle 3": ["O -0.750 -1.199 0.175", "Si -0.570 -0.044 -1.008", "O 0.792 0.874 -0.946", "O -1.954 0.597 -1.635", "O -1.215 1.274 0.661", "Si -2.731 1.950 0.829", "O -0.174 -1.002 -2.356", "N 1.061 -1.729 -2.274", "O 0.534 1.315 2.594", "O 1.333 -1.205 2.038", "O 2.950 -1.599 -0.178", "H -0.718 -2.109 -0.160", "H 0.835 1.570 -0.276", "H -2.203 0.275 -2.514", "H -2.947 3.001 -0.189", "H -2.780 2.559 2.181", "H -3.778 0.910 0.720", "H 3.517 -0.842 -0.389", "H 1.592 -1.439 -3.101", "H -0.572 1.319 1.442", "H 1.217 1.982 2.424", "H 0.974 0.436 2.443", "H 0.508 -1.285 1.512", "H 0.806 -2.707 -2.445", "H 2.250 -1.596 -0.888", "H 2.026 -1.307 1.341"], "the products' complex": ["O 2.073 -1.124 1.585", "Si 0.921 -0.308 0.810", "O 1.391 1.253 0.710", "O 0.607 -0.935 -0.667", "O -1.007 2.343 -0.266", "Si -1.653 3.865 -0.130", "O -0.453 -0.446 1.756", "N -1.629 0.213 1.257", "O 1.108 -3.577 -1.267", "O 2.301 -3.736 1.187", "O -0.264 0.828 -2.461", "H 2.153 -2.117 1.478", "H 0.726 1.875 0.344", "H 0.284 -0.331 -1.396", "H -3.084 3.869 -0.525", "H -1.537 4.361 1.264", "H -0.876 4.734 -1.043", "H -1.035 0.522 -2.964", "H -1.357 1.576 0.308", "H -2.195 -0.520 0.815", "H 0.917 -2.616 -1.156", "H -2.138 0.492 2.101", "H 1.880 -3.809 0.292", "H 1.744 -4.267 1.777", "H -0.621 1.478 -1.811", "H 1.744 -3.626 -1.997"], "saddle 4": ["O 2.350 0.037 1.352", "Si 1.143 0.829 0.556", "O 1.684 2.359 0.807", "O 1.198 0.117 -0.943", "O -0.567 1.998 -0.457", "Si -1.010 2.974 -1.663", "O -0.134 0.248 1.527", "N -1.481 0.361 1.159", "O 0.575 -2.576 -0.793", "O 2.114 -2.702 1.494", "O -1.975 -2.176 0.158", "H 2.276 -0.943 1.433", "H 1.067 3.021 0.460", "H 0.540 0.488 -1.552", "H -0.642 2.420 -3.003", "H -2.486 3.203 -1.680", "H -0.362 4.317 -1.569", "H -2.617 -2.217 -0.567", "H -1.486 1.129 0.398", "H -1.801 -0.573 0.790", "H 0.860 -1.655 -0.998", "H -2.018 0.628 1.992", "H 1.545 -2.815 0.697", "H 1.560 -2.977 2.240", "H -1.104 -2.391 -0.255", "H 0.774 -3.103 -1.582"]}, "run_times": ["search by a learned potential (OrbMol-v2) plus a model of solvation (26 atoms): 815 s on 32 vCPUs (AMD EPYC).", "convergence of saddles, with the descents to their ends, by B3LYP-D4 in C-PCM water, in PySCF, 9 runs (26 atoms): 239 to 975 s each on 8 vCPUs (AMD EPYC, Intel Xeon).", "relaxation of the lowest candidates by B3LYP-D4 in C-PCM water, in PySCF, 4 runs (26 atoms): 424 to 558 s each on 8 vCPUs (AMD EPYC, Intel Xeon).", "vibrations by B3LYP-D4 in C-PCM water, in PySCF, 8 runs (26 atoms): 514 to 1,381 s each on 16 vCPUs (AMD EPYC, Intel Xeon).", "def2-TZVPD single points in PySCF, in four functionals in SMD water, and in ωB97M-V also in C-PCM and a vacuum, 18 runs (5 to 26 atoms): 28 to 1,031 s each on 4 vCPUs (AMD EPYC, Intel Xeon).", "search by a learned potential (OrbMol-v2) plus a model of solvation, 3 runs (11 to 14 atoms): 74 to 363 s each on 16 vCPUs (AMD EPYC).", "relaxation of the lowest candidates by B3LYP-D4 in C-PCM water, in PySCF, 5 runs (5 to 14 atoms): 17 to 195 s each on 4 vCPUs (AMD EPYC).", "vibrations by B3LYP-D4 in C-PCM water, in PySCF, 5 runs (5 to 14 atoms): 15 to 194 s each on 4 vCPUs (AMD EPYC, Intel Xeon).", "search by a learned potential (OrbMol-v2) plus a model of solvation, 2 runs (5 to 6 atoms): 18 to 72 s each on 4 vCPUs (AMD EPYC)."]}